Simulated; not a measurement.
{"formula": "Sr3CaPo4", "space_group": "Cmmm", "property": "effective masses", "method": {"name": "r²SCAN+rVV10 without spin–orbit coupling or phonons, as the bare bands' conductivity masses, averaged over each edge's carriers at 300 K", "program": "The DFT code and BoltzTraP2 26.3.1", "known_error": "Without spin–orbit coupling, masses in compounds of Tl, Pb, Bi, Po or At can be far off, and in our tests on two lead chalcogenides were about four times the measured ones or more."}, "notes": ["A carrier's mass is the harmonic mean over directions.", "The distance to the next band is the least at one k-point, among the states within 0.1 eV of the edge.", "Spin–orbit coupling on its heavy atoms can change the masses markedly.", "Coordinates of k are in the reciprocal axes of the conventional cell.", "The remaining notes are on the crystal's structure and ground state.", "Nearly all the compounds of Po from which the hull is built are copies of like elements' compounds, so a missing competing phase is likelier than usual.", "Without spin–orbit coupling, the gap in r²SCAN+rVV10 of a compound of Pb, Bi or Po can be far wider than the real one, as it is in PbTe and Bi₂Te₃.", "With spin–orbit coupling a gap in r²SCAN+rVV10 is usually too narrow, so it needn't be nearer the real one than the gap without."], "structure": {"cell": {"a": 9.528, "b": 13.473, "c": 4.763}, "sites": [["Sr", "2a", 0, 0, 0], ["Sr", "4f", 0.25, 0.25, 0.5], ["Ca", "2b", 0.5, 0, 0], ["Po", "4h", 0.2584, 0, 0.5], ["Po", "4i", 0, 0.2542, 0]], "relaxed_in": "r²SCAN+rVV10", "starting_structure": "a guess, made by putting other elements into another crystal's structure, with its cell estimated from like compounds, by learned potentials and a fit to DFT's volumes"}, "values": {"electron_mass_mₑ": 0.36, "electron_masses_by_direction_mₑ": {"along b": 0.35, "along a": 0.37, "along c": 0.37}, "electron_density_of_states_mass_mₑ": 0.82, "effective_density_of_conduction_states_at_300_K_per_cm3": 1.9e+19, "conduction_bottom_at": "zone-boundary point k = (0, 1, 0.5)", "distance_to_the_next_conduction_band_eV": 0.01, "hole_mass_mₑ": 0.58, "hole_masses_by_direction_mₑ": {"along c": 0.58, "along b": 0.58, "along a": 0.59}, "hole_density_of_states_mass_mₑ": 1.1, "effective_density_of_valence_states_at_300_K_per_cm3": 2.7e+19, "valence_top_at": "Γ", "distance_to_the_next_valence_band_eV": 0.0}, "ground_state": {"method": "r²SCAN+rVV10", "program": "dft", "energy_above_hull_meV_per_atom": 7, "magnetic_order": "none"}, "notes_on_the_results": {"notes": ["The conduction band comes within 0.02 eV of its bottom at Γ too.", "Three bands meet at the valence top, to within 5 meV."]}, "run_times": {"this_property": ["r²SCAN+rVV10 single point with band energies (8 atoms, 32 k-points, bands at 42 k-points): 34 s on 4 vCPUs (Intel Xeon).", "r²SCAN+rVV10 single point with band energies, 5 runs (8 atoms, 32 k-points): from 22 s (bands at 164 k-points) to 61 s (bands at 320 k-points) on 16 vCPUs (Intel Xeon), summing to 3.1 min.", "BoltzTraP2, band interpolation and Boltzmann transport (8 atoms, 5 bands, 676 irreducible k-points): 16 s on 4 vCPUs (Intel Xeon).", "Together these used 54 vCPU-minutes."]}}